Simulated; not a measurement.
{"formula": "Ba2ScAs2", "space_group": "Ibam", "property": "magnetic ground state among collinear orders", "method": {"name": "r²SCAN+rVV10", "program": "dft", "known_error": "On metals with no moment on V to Ni or in an f shell in our tests, it told rightly whether a magnet has a net moment or is an antiferromagnet in 4 of 7, gave moments to 7 of 18 that have no magnetic order, and made weak magnets' moments several times too large. Its competing phases and elements may have used any of our builds. Put on one zero, their energies agreed within 0.13 meV per atom in nine of ten, but about one magnetic run in fifty ended in another state."}, "notes": ["The moments are spins alone, and a site's is that within a sphere whose radius is about 0.4 of its atom's shortest bond."], "caution": "Some of these results are doubtful; see the notes after them.", "values": {"magnetic_order": "antiferromagnetic", "kind_of_order_is_decided_in_this_method": true, "net_moment_μB_per_formula_unit": 0.0, "site_moments_μB": {"Sc": [0.26, -0.26]}, "list_of_orders": [{"order": "the ground state's order (spins opposed in none of the Sc–Sc pairs at 7.23 Å and all at 7.60 Å)", "energy_meV_per_magnetic_atom": -7.3}, {"order": "parallel spins", "energy_meV_per_magnetic_atom": 0}, {"order": "spins opposed in all of the Sc–Sc pairs at 7.23 Å and half at 7.60 Å", "energy_meV_per_magnetic_atom": 0.8}, {"order": "no moments", "energy_meV_per_magnetic_atom": 11.7}]}, "structure": {"cell": {"a": 7.226, "b": 13.37, "c": 6.655}, "sites": [["Ba", "8j", 0.1676, 0.353, 0], ["Sc", "4a", 0, 0, 0.25], ["As", "8j", 0.2117, 0.1078, 0]], "relaxed_in": "r²SCAN+rVV10", "starting_structure": "a calculated one from the Alexandria database"}, "ground_state": {"method": "r²SCAN+rVV10", "program": "dft", "energy_above_hull_meV_per_atom": 35}, "notes_on_the_results": {"notes": ["By their coarse meshes of k-points, the list's energies can be several meV off.", "Spins are parallel out to 7.23 Å, and opposed in all of the Sc–Sc pairs at 7.60 Å and in none at 7.96 Å. The spins form alternating (010) layers, 6.7 Å apart. DFT often gives a metal weak moments that the real one lacks, so this one's may not be real.", "This is the lowest state found from ten collinear starts. The list's distances and energies, per Sc, are from rougher runs with fewer k-points, on the structure relaxed from parallel spins. With the full k-points, and relaxed only where that promised a gain, this state lies 8.6 meV per Sc below parallel spins. Relaxing this order promised next to no gain, so its structure is the one to which the parallel start relaxed."]}}